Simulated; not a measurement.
{"step": "Al(CH3)3* → Al(CH3)2* + CH3*", "covered_by": "CH3*, 8 in the cell, or 7.9 a nm²", "face": "RhAl(110)", "about": "Part of a network of reactions for the thermal atomic layer deposition of RhAl on itself. The slab was cut from the crystal at rev-vdW-DF2's lattice (a = 2.990 Å), and is 6.4 Å thick, with its lowest 50% of atoms held and Al and Rh outermost. In rev-vdW-DF2 it had the lowest surface energy of 8 endings of 5 low-index faces that aren't polar, each in its smallest cell, at chemical potentials midway between those of the film's equilibria with its two neighbouring solids. In rev-vdW-DF2's tests of this slab with Cl, CO and an adatom, a finer k-mesh than the energies' moved an energy of adsorption by up to 0.04 eV (2.3%), a wider cell (where the site was the same) by 0.009 eV (0.5%), and more held layers by 0.06 eV (3.7%), where the percentages are of those energies' mean size.", "method": "Plane-wave PAW DFT in our DFT code. rev-vdW-DF2 made the structures and vibrations, from starts that learned potentials proposed, and r²SCAN+rVV10, optB88-vdW and RPBE are single points on those structures. optB88-vdW is close kin to rev-vdW-DF2, so their agreement shows little. RPBE has no dispersion, so it binds large fragments too weakly, to the slab and to each other. A star marks what is adsorbed. Energies are electronic, with no zero-point energy unless they say so. PET-MAD ran with D3 dispersion. The slab is Al32Rh32, with its lowest 32 atoms held, in a cell of 1.01 nm² by 25 Å, with a dipole correction. Its k-mesh is 2×2 shifted for structures and 3×3 for energies, which are extrapolated from a Gaussian smearing of 0.2 eV. Each energy had a search for lower electronic states. rev-vdW-DF2's also tested for a magnet, and the other methods have spin only where it found one. In a bond or a structure the slab's atoms are marked (s) and the layer's (l), and z is from the slab's highest atom under the layer alone. Atoms count as bonded within 1.22 times the sum of their covalent radii plus 0.1 Å, and hollows of different stacking aren't told apart. Wavenumbers are with the slab held still, so by the reduced mass the stretch of a bond to one of its atoms is too low, by up to about half where that atom is much the lighter. The layer is held still too, so the stretch of a heavy atom's bond to one of its light atoms can be several times too low. The layer's copies are spectators, and whatever the equation names is added to them. Every structure has that same count, which stay whole on the slab but are arranged anew, and its energy is taken against the layer alone, as its own search arranged it, which needn't be the lowest way. What is added can squeeze the spectators into the rest of a small cell, which can cost more than on a wide face at this coverage. Only a metal atom that is added, bare or in a complex, may bond to spectators, and not if one of its ligands is their like. Any other bond to one counts as another species, and so as another step. Whether such a layer would form, or last at a process's temperature, isn't tested here. Each reactant and product is at its lowest found, in a cell of its own with the whole layer. But Al(CH3)3* was sought by landing the free molecule, so a lower form may lie behind a barrier. A path may pass through such a form, and the values still count from the given one.", "the_layer_alone_in_rev-vdW-DF2": {"copies_by_their_bonds": {"C to 1 Rh": 8}}, "search": "The learned potential PET-MAD began 18 scans and 40 guesses with the bonds half made, tried tops in 64 further arrangements of the spectators, and refined the lowest. DFT tried 1 of its lowest paths, and a lower one may exist. Moves between sites, of the spectators too, are taken to be faster than the step.", "known_errors": ["Against 15 barriers of small molecules on Ru, Rh, Ir and NiAl, derived from measurements (three are those of functionals that match molecular beams, one of them RPBE), the mean absolute error was 0.41 eV (46% of the mean size) in rev-vdW-DF2, 0.50 (55%) in r²SCAN+rVV10, 0.35 (39%) in optB88-vdW and 0.16 (18%) in RPBE. On average rev-vdW-DF2 put the 7 from the gas 0.56 eV (77%) too low, the 5 splittings on the surface 0.29 eV (31%) too low and the 3 recombinations 0.28 eV (22%) too high. In rev-vdW-DF2, 29 differences between them of over 0.2 eV (0.87 on average) were 58% off, and 86% had the right sign. So rev-vdW-DF2 missed our pass mark (0.2 eV and 25%, with differences under 50% off and 85% right in sign). RPBE met it. Trends between faces are barely tested. No measured case had a halogen, a precursor or a large ligand, or was on Mo or a silicide.", "In all 26 whole reactions that were checked against tabulated enthalpies (of metal halides, carbonyls and RuO₄), all four methods put the way from the gaseous precursor to the film too far uphill, by a mean 1.6 to 1.9 eV a molecule (47% to 57% of the mean size). Their spread doesn't show this error, and how it's shared among the steps is unknown.", "That check is of clean faces. Among spectators only two values were checked, water's binding among O on Ru and CO's barrier to burning among O on Rh (with 0.44 of a layer, against the measured 0.5), and the mean absolute error was 0.18 eV (20% of the mean size) in rev-vdW-DF2, 0.33 (37%) in r²SCAN+rVV10, 0.18 (21%) in optB88-vdW and 0.27 (30%) in RPBE. These are too few for a pass.", "A lower arrangement may exist. A fragment that is no step's reactant has seldom had such a start.", "Of 161 random states and tops on covered faces, a search twice as long from another seed found one lower by over 0.1 eV for 29 (18%), by 1.12 eV at most, and only a higher one for 25. It found one for 1 of the 2 that had none.", "In 14 random cases with no spin in the narrower cells, VASP's r²SCAN+rVV10 gave the saddles' heights over their two ends within 0.008 eV of this program's on average (1.0% of their mean size), and 0.04 eV at worst."], "outcome": "The top is a saddle that was converged on DFT's forces, with a negative curvature along its mode. DFT relaxations from its two sides gave the structures before and after it. Those could stop at 0.05 eV/Å, so either may be a shelf and no true minimum.", "top_above_the_reactants_eV": {"covered": {"rev-vdW-DF2": 1.55, "r²SCAN+rVV10": 1.09, "optB88-vdW": 1.84, "RPBE": 3.01, "range": "1.92 eV, 103% of their mean size (0.75 eV without RPBE)"}, "clean": {"rev-vdW-DF2": 0.0, "r²SCAN+rVV10": -0.03, "optB88-vdW": 0.03, "RPBE": 0.02}}, "top_above_the_free_molecule_eV": {"covered": {"rev-vdW-DF2": 1.02, "r²SCAN+rVV10": 0.46, "optB88-vdW": 1.18, "RPBE": 3.18, "range": "2.72 eV, 186% of their mean size (0.72 eV without RPBE)", "signs": "agree"}, "clean": {"rev-vdW-DF2": -1.47, "r²SCAN+rVV10": -1.7, "optB88-vdW": -1.39, "RPBE": -0.4}}, "top_above_the_products_eV": {"covered": {"rev-vdW-DF2": 0.36, "r²SCAN+rVV10": 0.56, "optB88-vdW": 0.37, "RPBE": 0.27, "range": "0.29 eV, 74% of their mean size (0.20 eV without RPBE)"}, "clean": {"rev-vdW-DF2": 0.13, "r²SCAN+rVV10": 0.27, "optB88-vdW": 0.05, "RPBE": 0.07}}, "reaction_energy_eV": {"covered": {"rev-vdW-DF2": 1.19, "r²SCAN+rVV10": 0.53, "optB88-vdW": 1.48, "RPBE": 2.74, "range": "2.21 eV, 149% of their mean size (0.95 eV without RPBE)", "signs": "agree"}, "clean": {"rev-vdW-DF2": -0.13, "r²SCAN+rVV10": -0.29, "optB88-vdW": -0.01, "RPBE": -0.05}}, "rise_of_the_top_from_the_clean_face_eV": {"rev-vdW-DF2": 2.49, "r²SCAN+rVV10": 2.16, "optB88-vdW": 2.57, "RPBE": 3.58, "range": "1.42 eV, 53% of their mean size (0.41 eV without RPBE)", "signs": "agree"}, "rates": {"about": "By transition-state theory, at kT/h over the highest in free energy of the top and the two sides, with no tunnelling, diffusion or count of equivalent paths. Where two fragments meet, a constant is per site, and is to be multiplied by both coverages. The adsorbate's atoms vibrate harmonically on a rigid slab, with imaginary modes and those under 50 cm⁻¹ raised to that, which understates the entropy of what is loosely bound. They leave out the layer's own vibrations and the entropy of its arrangements.", "°C": [200, 300, 400], "forward": {"rev-vdW-DF2_zero_point_change_to_the_top_eV": 0.05, "rev-vdW-DF2_prefactor_over_the_top_at_300_°C_per_s": "6.0e+09", "log10_rate_constant_per_s": {"rev-vdW-DF2": [-7.2, -4.3, -2.3], "r²SCAN+rVV10": [-2.3, -0.2, 1.2], "optB88-vdW": [-10.3, -6.9, -4.5], "RPBE": [-22.7, -17.1, -13.2], "range": [20.4, 16.9, 14.4], "range_without_RPBE": [8.0, 6.7, 5.7]}}, "backward": {"rev-vdW-DF2_zero_point_change_to_the_top_eV": 0.0, "rev-vdW-DF2_prefactor_over_the_top_at_300_°C_per_s": "1.1e+12", "log10_rate_constant_per_s": {"rev-vdW-DF2": [8.2, 8.9, 9.4], "r²SCAN+rVV10": [6.2, 7.2, 7.9], "optB88-vdW": [8.2, 8.9, 9.3], "RPBE": [9.2, 9.7, 10.1], "range": [3.0, 2.5, 2.2], "range_without_RPBE": [2.0, 1.7, 1.5]}}, "from_the_gas": {"about": "Of an ideal gas that is trapped at every collision, and then either leaves or takes this step, on 15 sites a nm². It assumes a free way to where the path begins, which may be a ready hole in the layer, so the real chance may be orders of magnitude lower.", "collisions_per_site_and_s_at_10_Pa": [9500.0, 8600.0, 8000.0], "log10_chance_per_collision_if_the_way_in_is_free": {"rev-vdW-DF2": [-19.1, -17.0, -15.5], "r²SCAN+rVV10": [-13.1, -12.0, -11.3], "optB88-vdW": [-20.8, -18.4, -16.7], "RPBE": [-42.1, -36.0, -31.6], "range": [29.0, 24.0, 20.3], "range_without_RPBE": [7.7, 6.4, 5.4]}}}, "in_rev-vdW-DF2": {"apart": {"Al(CH3)3*": "it lies clear of the slab", "Al(CH3)2*": "Al to 1 Rh", "CH3*": "C to 1 Al and 1 Rh"}, "along_the_path": {"before": {"eV_against_the_top_on_the_structures_mesh": -0.37, "parting_Al1–C10_Å": 1.97, "bonded": "it lies clear of the slab"}, "top": {"eV_against_the_top_on_the_structures_mesh": 0.0, "parting_Al1–C10_Å": 2.15, "bonded": "Al to 1 Rh; C to 1 Rh"}, "after": {"eV_against_the_top_on_the_structures_mesh": -0.18, "parting_Al1–C10_Å": 2.93, "bonded": "Al to 1 Rh; C to 1 Rh"}}, "at_the_top": {"bonds_to_the_slab_Å": {"Al1–Rh(s)": [2.56], "C10–Rh(s)": [2.39]}, "own_bonds_Å": {"Al1–C2": 2.02, "Al1–C6": 2.03, "Al1–C10": 2.15}, "bader_charge_e": 0.15, "bader_charges_e": {"Al1": 2.13, "C2": -0.66, "C6": -0.66, "C10": -0.61}, "work_function_eV": {"the_layer_alone": 4.65, "with_it": 4.51}, "wavenumbers_cm-1": "214i 113 124 167 169 185 213 229 263 285 296 322 428 462 531 544 597 611 657 664 707 1120 1166 1182 1384 1392 1394 1409 1410 1422 2905 2910 2929 2972 2978 3009 3034 3039 3069", "to_the_nearest_spectators_Å": ["H7–H(l) 1.91", "H3–H(l) 2.00", "H13–C(l) 2.25"], "structure_Å": "Al1 0.00 0.00 2.40; C2 -1.47 0.57 3.65; H3 -2.32 1.19 3.34; H4 -1.88 -0.34 4.13; H5 -0.95 1.13 4.46; C6 0.93 -1.27 3.67; H7 1.85 -1.81 3.42; H8 0.21 -2.02 4.05; H9 1.17 -0.63 4.54; C10 1.28 1.73 2.42; H11 0.65 2.44 2.95; H12 1.74 1.05 3.16; H13 2.16 2.28 2.07; Rh(s) -0.37 -0.51 -0.08; Rh(s) 1.30 1.84 0.03; H(l) 3.29 -2.63 2.48; H(l) -3.70 2.37 2.49; C(l) 2.87 4.42 2.13"}}, "notes": ["Al(CH3)3* is bound differently on the clean face (Al to 2 Al and 2 Rh; C to 1 Rh), so the two faces' values are of unlike states.", "On the clean face, the Al–C distance is already 2.81 Å in the minimum before the saddle, which is past what counts as a bond.", "In RPBE the reactant lies above the free molecule at this structure, so barriers and rates from that state mean little there."], "doubts": ["Some of these results are doubtful; see the notes after them."], "notes_on_the_results": {"doubts": ["In rev-vdW-DF2 1 of 5 starts of Al(CH3)3* didn't stay as they were. The lowest of those became Al(CH3)2* + CH3*, 1.66 eV above the given state, which may be short-lived."]}, "run_times": ["a search for a fragment's layers with the learned potential PET-MAD (120 atoms): 3,419 s on 16 vCPUs (AMD EPYC).", "anneals by molecular dynamics, and relaxations with a learned potential, and not DFT (96 atoms): 130 s on one shared H100.", "relaxations with a learned potential, and not DFT (96 atoms): 2 s on one shared H100.", "rev-vdW-DF2 relaxation of a slab in our DFT code, 4 runs (96 atoms): 85 to 98 s each on 16 vCPUs (AMD EPYC).", "rev-vdW-DF2 single point on a slab in our DFT code, with a search for lower electronic states, 4 runs (96 to 109 atoms): 20 to 415 s each on 16 vCPUs (AMD EPYC, Intel Xeon).", "a search for a fragment's poses with the learned potential PET-MAD (77 atoms): 638 s on 16 vCPUs (Intel Xeon).", "a search for a step's saddles with the learned potential PET-MAD, 2 runs (77 to 109 atoms): 667 to 1,241 s each on 16 vCPUs (AMD EPYC).", "a search for a fragment's poses among spectators with the learned potential PET-MAD (109 atoms): 854 s on 16 vCPUs (Intel Xeon).", "rev-vdW-DF2 search for a saddle and its ends in our DFT code, with the learned potential PET-MAD choosing the steps (109 atoms): 968 s on 16 vCPUs (Intel Xeon).", "r²SCAN+rVV10 single point on a slab in our DFT code, with a search for lower electronic states, 2 runs (96 to 109 atoms): 149 to 151 s each on 16 vCPUs (Intel Xeon).", "optB88-vdW single point on a slab in our DFT code, with a search for lower electronic states, 2 runs (96 to 109 atoms): 78 to 85 s each on 16 vCPUs (Intel Xeon).", "RPBE single point on a slab in our DFT code, with a search for lower electronic states, 2 runs (96 to 109 atoms): 38 to 44 s each on 16 vCPUs (AMD EPYC, Intel Xeon).", "rev-vdW-DF2 force constants of an adsorbate by finite differences in our DFT code, 3 runs (109 atoms): 401 to 940 s each on 16 vCPUs (Intel Xeon)."]}